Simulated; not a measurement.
{"formula": "Na2SO3", "space_group": "P-3", "property": "infrared spectrum", "method": {"name": "r²SCAN, from the harmonic vibrations at Γ and the Born charges", "program": "dft", "known_error": "In our tests of r²SCAN on 200 measured infrared and Raman lines of 41 crystals, half of the frequencies were within 1.6% and nine in ten within 7%, soft ones worst, but no intensity was compared with a measurement."}, "notes": ["By symmetry, the optical modes are 5Ag + 5Eg, seen in Raman spectra alone; and 6Au + 6Eu, seen in infrared spectra alone.", "Only a few kinds of bond are examined in naming a mode's motion, so it may also stretch others.", "The lines are at their harmonic, transverse frequencies. Stability away from Γ wasn't calculated. Intensities are areas, averaged over directions and for a mole of the formula as it's written. A relative one has the largest as 100, and is null where symmetry forbids the line. Brackets give the direction of the field that is absorbed. Only the main shares of the kinetic energy are given.", "The remaining notes are on the crystal's structure and ground state.", "The gap in r²SCAN is typically 20 to 30% too narrow, by our tests."], "caution": "The crystal's structure or ground state is in some doubt; see the notes after the results.", "values": {"infrared_active_lines": 12, "strongest_line_cm-1": 948, "its_intensity_km_per_mol": 1335, "total_intensity_km_per_mol": 2152, "highest_polar_longitudinal_frequency_cm-1": 1040, "lines": [{"frequency_cm-1": 91, "symmetry": "Eg", "relative_intensity": null, "raman_active": true, "kinetic_energy": "O 82%"}, {"frequency_cm-1": 131, "symmetry": "Eu (⊥ c)", "relative_intensity": 2, "raman_active": false, "kinetic_energy": "O 53%, Na 47%"}, {"frequency_cm-1": 134, "symmetry": "Au (∥ c)", "relative_intensity": 3, "raman_active": false, "kinetic_energy": "Na 66%, O 33%"}, {"frequency_cm-1": 136, "symmetry": "Ag", "relative_intensity": null, "raman_active": true, "kinetic_energy": "Na 78%, O 22%"}, {"frequency_cm-1": 151, "symmetry": "Eg", "relative_intensity": null, "raman_active": true, "kinetic_energy": "O 54%, S 35%"}, {"frequency_cm-1": 166, "symmetry": "Ag", "relative_intensity": null, "raman_active": true, "kinetic_energy": "O 77%, Na 21%", "motion": "turns SO₃ groups"}, {"frequency_cm-1": 175, "symmetry": "Au (∥ c)", "relative_intensity": 2, "raman_active": false, "kinetic_energy": "O 72%, Na 27%", "motion": "turns SO₃ groups"}, {"frequency_cm-1": 180, "symmetry": "Eu (⊥ c)", "relative_intensity": 12, "raman_active": false, "kinetic_energy": "Na 79%"}, {"frequency_cm-1": 188, "symmetry": "Eg", "relative_intensity": null, "raman_active": true, "kinetic_energy": "Na 77%, O 15%"}, {"frequency_cm-1": 190, "symmetry": "Ag", "relative_intensity": null, "raman_active": true, "kinetic_energy": "O 60%, S 40%", "motion": "shifts SO₃ groups"}, {"frequency_cm-1": 196, "symmetry": "Eu (⊥ c)", "relative_intensity": 4, "raman_active": false, "kinetic_energy": "Na 54%, O 37%"}, {"frequency_cm-1": 202, "symmetry": "Au (∥ c)", "relative_intensity": 7, "raman_active": false, "kinetic_energy": "Na 75%, O 15%"}, {"frequency_cm-1": 240, "symmetry": "Eu (⊥ c)", "relative_intensity": 9, "raman_active": false, "kinetic_energy": "Na 83%"}, {"frequency_cm-1": 275, "symmetry": "Au (∥ c)", "relative_intensity": 2, "raman_active": false, "kinetic_energy": "Na 95%"}, {"frequency_cm-1": 489, "symmetry": "Eu (⊥ c)", "relative_intensity": 5, "raman_active": false, "kinetic_energy": "O 85%", "motion": "bends SO₃ groups"}, {"frequency_cm-1": 491, "symmetry": "Eg", "relative_intensity": null, "raman_active": true, "kinetic_energy": "O 88%", "motion": "bends SO₃ groups"}, {"frequency_cm-1": 619, "symmetry": "Au (∥ c)", "relative_intensity": 5, "raman_active": false, "kinetic_energy": "O 63%, S 36%", "motion": "bends SO₃ groups"}, {"frequency_cm-1": 628, "symmetry": "Ag", "relative_intensity": null, "raman_active": true, "kinetic_energy": "O 68%, S 31%", "motion": "bends SO₃ groups"}, {"frequency_cm-1": 938, "symmetry": "Eg", "relative_intensity": null, "raman_active": true, "kinetic_energy": "O 61%, S 39%", "motion": "stretches S–O antisymmetrically"}, {"frequency_cm-1": 948, "symmetry": "Eu (⊥ c)", "relative_intensity": 100, "raman_active": false, "kinetic_energy": "O 61%, S 39%", "motion": "stretches S–O antisymmetrically"}, {"frequency_cm-1": 974, "symmetry": "Au (∥ c)", "relative_intensity": 11, "raman_active": false, "kinetic_energy": "O 74%, S 26%", "motion": "stretches S–O symmetrically"}, {"frequency_cm-1": 979, "symmetry": "Ag", "relative_intensity": null, "raman_active": true, "kinetic_energy": "O 74%, S 26%", "motion": "stretches S–O symmetrically"}]}, "structure": {"cell": {"a": 5.45, "c": 6.051}, "sites": [["Na", "1a", 0, 0, 0], ["Na", "1b", 0, 0, 0.5], ["Na", "2d", "1/3", "2/3", 0.1598], ["S", "2d", "1/3", "2/3", 0.664], ["O", "6g", 0.1213, 0.3809, 0.7669]], "relaxed_in": "r²SCAN", "starting_structure": "a calculated one from the Materials Project"}, "ground_state": {"method": "r²SCAN", "program": "dft", "energy_above_hull_meV_per_atom": 69, "magnetic_order": "none"}, "notes_on_the_results": {"notes": ["The Born charges, as means over directions and each element's atoms, are 1.11 for Na, 2.07 for S and −1.43 for O. A line's dipole needn't follow from the mean Born charges, since their principal values run from 1.16 to 2.53 for S and from −2.39 to −0.90 for O.", "The remaining notes are on the crystal's structure and ground state.", "Learned potentials relaxed some other structures of this formula and put them higher, and DFT didn't calculate them, so one may still be lower."]}, "run_times": {"this_property": ["r²SCAN DFPT Γ-point phonons, permittivity and Born charges with their ground state (12 atoms, 72 k-points, further k-points of its own for the field's response): 24 s on 4 vCPUs (Intel Xeon 6975P-C)."]}}